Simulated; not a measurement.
{"formula": "BaSn2Te3", "space_group": "Pmc2_1", "property": "effective masses", "method": {"name": "r²SCAN+rVV10 without spin–orbit coupling or phonons, as the bare bands' conductivity masses, averaged over each edge's carriers at 300 K", "program": "The DFT code and BoltzTraP2 26.3.1", "known_error": "In our tests against HSE06 with spin–orbit coupling, r²SCAN's mean masses were 8% off for the electrons of 12 semiconductors and 13% off for the holes of nine, which were mostly too light."}, "notes": ["A carrier's mass is the harmonic mean over directions.", "The distance to the next band is the least at one k-point, among the states within 0.1 eV of the edge.", "Spin–orbit coupling on its heavy atoms can change the masses markedly.", "Coordinates of k are in the reciprocal axes of the conventional cell.", "The remaining notes are on the crystal's structure and ground state.", "Without spin–orbit coupling, a narrow gap in r²SCAN+rVV10 of a compound of Sb, Te, Hg or Tl can be too wide as well as too narrow."], "structure": {"cell": {"a": 4.42, "b": 11.832, "c": 8.102}, "sites": [["Ba", "2a", 0, 0.1312, 0], ["Sn", "2a", 0, 0.1827, 0.4575], ["Sn", "2b", 0.5, 0.4934, 0.4932], ["Te", "2a", 0, 0.3756, 0.6815], ["Te", "2b", 0.5, 0.0679, 0.6792], ["Te", "2b", 0.5, 0.2997, 0.2246]], "relaxed_in": "r²SCAN+rVV10", "starting_structure": "a calculated one from the Alexandria database"}, "values": {"electron_mass_mₑ": 0.27, "electron_masses_by_direction_mₑ": {"along a": 0.16, "along c": 0.3, "along b": 0.84}, "electron_density_of_states_mass_mₑ": 0.32, "effective_density_of_conduction_states_at_300_K_per_cm3": 4.6e+18, "conduction_bottom_at": "Γ", "distance_to_the_next_conduction_band_eV": 0.51, "hole_mass_mₑ": 0.84, "hole_masses_by_direction_mₑ": {"along c": 0.57, "along a": 0.92, "along b": 1.3}, "hole_density_of_states_mass_mₑ": 2.2, "effective_density_of_valence_states_at_300_K_per_cm3": 8.4e+19, "valence_top_at": "near k = (0.19, 0.21, 0)", "distance_to_the_next_valence_band_eV": 0.01}, "ground_state": {"method": "r²SCAN+rVV10", "program": "dft", "energy_above_hull_meV_per_atom": 55, "magnetic_order": "none"}, "run_times": {"this_property": ["r²SCAN+rVV10 single point with band energies, 6 runs (12 atoms, 60 k-points): from 27 s (bands at 36 k-points) to 87 s (bands at 320 k-points) on 16 vCPUs (Intel Xeon), summing to 5.6 min.", "r²SCAN+rVV10 single point with band energies (12 atoms, 60 k-points, bands at 1 k-point): 36 s on 4 vCPUs (Intel Xeon).", "BoltzTraP2, band interpolation and Boltzmann transport (12 atoms, 4 bands, 688 irreducible k-points): 11 s on 4 vCPUs (AMD EPYC).", "Together these used 93 vCPU-minutes."]}}